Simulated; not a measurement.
{"material": "Pm-3m YbIn(100) on I4/mmm Mn₃Ga(001)", "family": "joints between two conductors", "design": {"substrate": "Mn3Ga", "film": "YbIn", "fit": 1}, "method": "One abrupt interface between two stoichiometric slabs in vacuum, at 0 K, with the film strained to the substrate. Indices are on the axes of each space group's standard setting. Each crystal was relaxed beforehand in r²SCAN+rVV10 in VASP. The learned potential PET-MAD ranked its faces and endings, and with D3 chose the arrangement, and but for magnetic metals and some other magnets set the film's thinning and inner displacements and each slab's far face, which DFT holds as they are. r²SCAN+rVV10 in our DFT code (PAW, 480 eV, dipole correction) relaxed up to 6 Å on each side of the interface, and the same atoms of each slab alone, for up to three pairs of endings. The values are those of the pair with the highest work of separation less the cost of its two cuts, which is the potential's less what the bare slabs gain in DFT.", "check_against_measurements": {"summary": "The works were compared with published values for 30 pairs. The 6 pairs of solid elements, whose values rest on estimated surface energies, were 0.27 J/m² off (root mean square), but the 24 of a metal on a carbide, nitride or boride, mostly measured as liquid drops and then raised by 28% (the median by which the solid metals' calculated surface energies exceed their liquids' measured surface tensions), were 1.3 J/m² too high on average, and their differences hardly beat predicting none (1.15 against 1.26 J/m²). The work functions of 41 faces, nearly all of elements, were 0.31 eV off, and 0.11 eV too low on average. Works between other compounds, and the distance, are unchecked. About a fifth of the library was added after this comparison: most of its magnets, ordered alloys and semimetals, every crystal of over 24 atoms, and those with Pr, Nd or a noble gas.", "properties": {"work of separation": {"bar": "missed, with an error in a change of 1.18 J/m², against a bar of 0.45 and 1.44 for predicting no change", "least_change_taken_as_resolved": "1.45 J/m²"}, "contact potential": {"bar": "missed, with an error in a change of 0.41 eV, against a bar of 0.30 and 0.82 for predicting no change", "least_change_taken_as_resolved": "0.45 eV"}}}, "warnings": ["r²SCAN often makes a magnetic metal's moments too large, as it may Mn₃Ga's.", "Nothing tests how far the two crystals would react in time, or whether this interface could be grown. Other faces, endings or oxygen contents can give very different values."], "substrate": {"formula": "Mn3Ga", "space_group": "I4/mmm", "lattice_lengths_A": [3.802, 3.802, 7.279], "face": "(001)", "cells_in_the_ending": 1, "outer_planes_before_relaxing": "Mn₂, MnGa at 1.8 Å", "on_the_relaxed_bare_face": "each element's outermost atom lies at a depth of 0.0 Å for Mn and 2.0 Å for Ga", "bare_work_function_eV": 4.28}, "film": {"formula": "YbIn", "space_group": "Pm-3m", "lattice_lengths_A": [3.741, 3.741, 3.741], "face": "(100)", "cells_in_the_ending": 1, "outer_planes_before_relaxing": "In, Yb at 1.9 Å", "on_the_relaxed_bare_face": "each element's outermost atom lies at a depth of 0.0 Å for In and 1.7 Å for Yb", "note": "The lattice lengths are the unstrained crystal's, and the bare levels the strained film's.", "bare_work_function_eV": 4.18}, "fit": "1 cell of YbIn(100) on 1 of Mn₃Ga(001), with [001] along [100], in 14.5 Å² and 24 atoms; the film is strained by +1.7% and +1.7% in the plane and −2.1% along its normal", "values": {"work_of_separation_J_per_m2": 2.61, "shortest_distance_across_A": 2.81, "contact_potential_eV": -0.1}, "standard_errors": {}, "definitions": {"work_of_separation_J_per_m2": "The energy to part the interface into two relaxed slabs, with the film still strained.", "shortest_distance_across_A": "The shortest distance between an atom of the substrate and one of the film.", "contact_potential_eV": "The film's work function less the substrate's, on the bare faces that join."}, "search": ["the learned potential PET-MAD, with D3's dispersion, relaxed 32 placings of 4 pairs of endings, and has a work of separation of 3.52 J/m² for this one", "Mn₃Ga ends, before relaxing and in one cell of its face, in Mn₂, MnGa at 1.8 Å", "YbIn ends, before relaxing and in one cell of its face, in In, Yb at 1.9 Å", "the potential has no spin, and was given V in place of Mn and Ca in place of Yb", "in the search, magnetic Mn₃Ga kept its bulk's structure throughout"], "other_endings": ["2 more pairs of endings gave no result in DFT"], "bonding": "shortest distance across 2.81 Å (In–Mn, the film's atom first); contacts within 1.17 times their covalent radii and 0.7 Å of both atoms' shortest: In–Mn 27.7 per nm² at 2.81 Å", "magnetism": ["bulk Mn₃Ga is ferrimagnetic, with 3.7 µB on Mn (opposed) and 2.9 µB on Mn and 2.0 µB for each formula unit, which came lowest from 10 collinear starts in VASP's r²SCAN before it was relaxed, by 82 meV for each magnetic atom; longer and non-collinear orders weren't tried, and the real crystal's may differ", "in our DFT code's spheres, which differ from VASP's, its magnetic atoms nearest the interface have 3.6 µB on Mn, against 4.0 µB on Mn at the bare face; inside the slab they have 2.9 to 3.6 µB on Mn", "with spins started as in the bulk, the joined cell has 9.1 µB, and its parts 10.1"], "moments_of_the_structures_atoms_bohr_magnetons": [-3.95, 0.06, 2.81, 2.81, -3.58, -0.08, 2.94, 2.94, -3.57, -0.08, 2.68, 2.68, -3.59, -0.08, 3.62, 3.62, -0.0, -0.0, 0.0, 0.01, 0.01, 0.0, 0.04, -0.05], "structure": {"cell_A": [[3.802, 0.0, 0.0], [0.0, 3.802, 0.0], [0.0, 0.0, 40.96]], "symbols": "Mn Ga Mn Mn Mn Ga Mn Mn Mn Ga Mn Mn Mn Ga Mn Mn Yb In Yb In Yb In Yb In", "substrate_atoms": 16, "positions_from_the_learned_potential_A": [[0.0, 0.0, 6.63], [1.9, 1.9, 6.63], [0.0, 1.9, 8.45], [1.9, 0.0, 8.45], [1.9, 1.9, 10.27], [0.0, 0.0, 10.27], [1.9, 0.0, 12.09], [0.0, 1.9, 12.09], [0.0, 0.0, 13.9], [1.9, 1.9, 13.9], [0.0, 1.9, 15.72], [1.9, 0.0, 15.72], [1.9, 1.9, 17.54], [0.0, 0.0, 17.54], [1.9, 0.0, 19.36], [0.0, 1.9, 19.36], [3.79, 3.8, 34.33], [1.89, 1.9, 32.52], [3.79, 3.8, 30.55], [1.89, 1.9, 28.63], [3.79, 3.8, 26.8], [1.91, 1.89, 24.88], [0.0, 3.79, 22.99], [1.9, 1.9, 21.41]], "relaxed_positions_A": [[0.0, 0.0, 6.63], [1.9, 1.9, 6.63], [0.0, 1.9, 8.45], [1.9, 0.0, 8.45], [1.9, 1.9, 10.27], [0.0, 0.0, 10.27], [1.9, 0.0, 12.09], [0.0, 1.9, 12.09], [0.0, 0.0, 13.9], [1.9, 1.9, 13.9], [-0.0, 1.9, 15.69], [1.9, -0.0, 15.69], [1.9, 1.9, 17.49], [-0.0, -0.0, 17.46], [1.9, -0.0, 19.34], [-0.0, 1.9, 19.34], [3.8, 3.8, 34.38], [1.9, 1.9, 32.57], [3.8, 3.8, 30.6], [1.9, 1.9, 28.68], [3.8, 3.8, 26.85], [1.9, 1.9, 24.95], [-0.0, 3.8, 23.06], [1.9, 1.9, 21.41]], "largest_force_eV_per_A": 0.052}, "run_times": ["structure search with the learned potential PET-MAD and D3 (24 atoms): 72 s on 16 vCPUs (AMD EPYC).", "r²SCAN+rVV10 relaxation of a slab in our DFT code, 9 runs (8 to 24 atoms): 65 to 5,244 s each on 16 vCPUs (Intel Xeon).", "r²SCAN+rVV10 single point of a slab in our DFT code, 3 runs (8 to 24 atoms): 64 to 2,918 s each on 16 vCPUs (Intel Xeon).", "r²SCAN+rVV10 relaxation of a slab in our DFT code, 2 runs (16 atoms): 33 to 55 s each on 16 vCPUs (AMD EPYC, Intel Xeon).", "r²SCAN+rVV10 single point of a slab in our DFT code, 2 runs (16 atoms): 27 to 44 s each on 16 vCPUs (AMD EPYC).", "a step, with no result, 2 runs: 2,652 to 6,365 s each on 16 vCPUs (Intel Xeon)."]}